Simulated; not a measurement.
{"formula": "LaPtZnAl2", "space_group": "P4/nmm", "property": "optical response and colour of a metal", "method": {"name": "r²SCAN", "program": "dft", "known_error": "In our tests on 21 metals, its reflectance near 633 nm missed the measured one by 4 percentage points in the median, but by 19 to 28 in copper, TiN and AuAl₂, and in an earlier test by 38 in VN."}, "notes": ["The spectrum is that of independent particles, without local fields or spin–orbit coupling. The free electrons' damping isn't calculated, but taken as 0.1 eV. The transitions between bands are smeared by 0.1 eV, and their lifetimes, which would smooth peaks and dips, are left out.", "A reflectance is a flat surface's at normal incidence, and the colour is that of its mirror reflection in daylight. They and ε are means over polarisations. The film is free-standing and has that mean ε, and the sunlight is AM1.5G. The sphere is far smaller than the wavelength, and a value for a range is a mean over photon energy.", "r²SCAN misplaces the f levels of La, so the transitions from or to them are unreliable.", "The lowest plasmon is taken as the first energy at which ε₁ rises through zero with an ε₂ under 2, or under 5 if that zero is sharp. The strongest peak of energy loss can lie far higher. Over 8 eV ε₁ often grazes zero, so the plasmon can be many eV wide, and another zero could have counted. Its energy hasn't been tested against measurement."], "values": {"unscreened_plasma_energy_of_free_electrons_eV": 4.44, "least_unscreened_plasma_energy_over_polarisations_eV": 3.09, "polarisation_of_plasmon_and_onset": "across c", "lowest_plasmon_eV": 13.86, "interband_onset_eV": null, "reflectance_percent": {"450 nm": 51, "550 nm": 56, "633 nm": 58, "650 nm": 59}, "permittivity_at_633_nm": {"ε1": -5.4, "ε2": 15}, "interband_ε2": {"0.5 eV": 49, "0.75 eV": 48, "1 eV": 40, "1.25 eV": 31, "1.5 eV": 26, "2 eV": 15, "3 eV": 9.9, "5 eV": 8.7}, "plasmonic_quality_−ε1/ε2_at_633_nm": 0.35, "colour_CIELAB": {"L*": 79, "a*": 0, "b*": 5, "C*": 5}, "sunlight_absorbed_by_an_opaque_piece_percent": 38, "daylight_through_a_10_nm_film_percent": 29, "width_of_hyperbolic_range_eV": 0.0, "absorption_of_a_small_sphere_in_water_um2_per_um3": {"400 to 700 nm": 20, "700 to 1350 nm": 4.8}, "mean_interband_ε2_from_800_to_2500_nm": 38}, "structure": {"origin_choice": 2, "cell": {"a": 4.344, "c": 10.536}, "sites": [["La", "2c", 0.25, 0.25, 0.2495], ["Pt", "2c", 0.25, 0.25, 0.6257], ["Zn", "2a", 0.75, 0.25, 0], ["Al", "2b", 0.75, 0.25, 0.5], ["Al", "2c", 0.25, 0.25, 0.8616]], "relaxed_in": "r²SCAN", "starting_structure": "a guess, made by putting other elements into another crystal's structure, and relaxing or resizing it with learned potentials"}, "ground_state": {"method": "r²SCAN", "program": "dft", "energy_above_hull_meV_per_atom": 0, "magnetic_order": "none"}, "notes_on_the_results": {"notes": ["The free electrons' plasma energy is 4.44 eV (5.0 across c and 3.1 along c). The plasmon is given for light polarised across c, where the crystal conducts best. With the transitions between bands, the lowest plasmon lies at 13.86 eV, where that polarisation's ε₁ rises through zero and ε₂, with the free electrons' part, is 0.77.", "For light polarised across c, the ε₂ of the transitions between bands is already over 1 at 0.3 eV, the lowest energy that is looked at, so no onset is given. A clear window, in which it stays under 1 just above the plasmon, is looked for only where the plasmon lies under 5 eV.", "The absorption of a small sphere of it in water has no strong, clear peak between 0.5 and 5 eV, but rises to 59 μm² per μm³ by 5 eV. The sphere's plasmon needs ε₁ near −3.5 and a small ε₂.", "From 0.46 eV to 0.76 eV, ε₁ is negative for one polarisation and positive for another, and that is the widest of several such stretches. But to count as hyperbolic it has to be larger in size than ε₂ in both, and no such range is 0.05 eV wide. Within that stretch it comes nearest at 0.60 eV, where ε is −47 + 46i across c and 11 + 78i along c."]}, "run_times": {"this_property": ["r²SCAN single point with independent-particle optics (10 atoms, 294 k-points, 92 empty bands): 23 min on 4 vCPUs (AMD EPYC)."]}}